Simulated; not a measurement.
{"formula": "KYbSiS4", "space_group": "P2_1", "property": "electronic permittivity and Born charges", "method": {"name": "HSE06 perturbation theory, with the ions held, on the structure from r²SCAN, in its magnetic order and averaged over that order's domains", "program": "dft", "known_error": "In our tests of HSE06 on 15 magnetic insulators, beside four in which it gave no value or didn't finish, the electronic permittivity was typically 6% from the measured one, and no crystal's mean error was much over 10%, except in two compounds of Eu, whose values were 20 and 51% too high."}, "notes": ["The indices and the reflectance, at normal incidence, hold well below the gap and above the vibrations, and the polarisability is by Clausius and Mossotti's relation. A single permittivity is a mean over directions, and the single index and the reflectance follow from the mean electronic permittivity. The principal indices are listed lowest first, and the birefringence is their spread.", "Tensors have x along a and y in the plane of a and b, and a Born tensor is that of the atom at its site's listed position, with a row for each direction of the field. An element's sites are numbered in the structure's order.", "The structure's stability wasn't tested in HSE06.", "The values leave out spin–orbit coupling.", "The remaining notes are on the crystal's structure and ground state.", "r²SCAN binds trivalent Yb too weakly, by about 0.6 eV for each Yb atom beyond its usual error, and divalent YbCl₂ by 0.4, in our tests against measurement. It also puts Yb's filled 4f levels too high, which narrows the gap of a compound of divalent Yb or closes it.", "Beside the open 4f shell of trivalent Ce, Eu or Yb, the gap in r²SCAN usually opens at the 4f levels, and was 4 to 8 times too narrow in our tests on five oxides.", "r²SCAN can choose the wrong magnetic order, or give one to a crystal that really has none."], "caution": "Some of these results are doubtful; see the notes after them.", "structure": {"cell": {"a": 6.398, "b": 6.619, "c": 8.54, "beta": 107.35}, "sites": [["K", "2a", 0.2347, 0, 0.4359], ["Yb", "2a", 0.2658, 0.97, 0.947], ["Si", "2a", 0.2797, 0.5182, 0.1737], ["S", "2a", 0.0735, 0.5758, 0.9329], ["S", "2a", 0.0827, 0.5195, 0.3313], ["S", "2a", 0.4779, 0.2479, 0.7804], ["S", "2a", 0.4717, 0.2515, 0.1973]], "relaxed_in": "r²SCAN", "starting_structure": "a measured one from the Crystallography Open Database"}, "values": {"electronic_permittivity": 4.17, "refractive_index": 2.04, "principal_refractive_indices": [1.879, 2.089, 2.147], "birefringence": 0.268, "reflectance_below_the_gap": 0.117, "electronic_polarisability_Å3_per_formula_unit": 21.2, "electronic_permittivity_tensor": [[4.61, 0, -0.04], [0, 4.37, 0], [-0.04, 0, 3.53]], "born_charges_e": [{"site": "K", "mean": 1.36, "tensor": [[1.14, 0.01, -0.02], [0, 1.2, -0.01], [-0.08, 0.03, 1.74]]}, {"site": "Yb", "mean": 3.25, "tensor": [[4.16, 0.01, -0.14], [-0.08, 3.54, 0.01], [0.13, -0.21, 2.04]]}, {"site": "Si", "mean": 2.35, "tensor": [[3.1, -0.15, 0.04], [-0.08, 2.46, -0.43], [-0.32, -0.02, 1.5]]}, {"site": "S1", "mean": -1.75, "tensor": [[-2.13, -0.39, -0.26], [-0.42, -1.79, 0.41], [-0.16, 0.22, -1.34]]}, {"site": "S2", "mean": -1.72, "tensor": [[-2.37, -0.06, 0.15], [-0.13, -1.09, -0.04], [0.3, -0.11, -1.7]]}, {"site": "S3", "mean": -1.7, "tensor": [[-1.91, -0.03, 0], [0, -2.03, -0.22], [0.02, -0.06, -1.17]]}, {"site": "S4", "mean": -1.78, "tensor": [[-1.99, 0.08, 0.23], [0.1, -2.29, -0.26], [0.11, -0.17, -1.07]]}]}, "ground_state": {"method": "r²SCAN", "program": "dft", "energy_above_hull_meV_per_atom": 0, "magnetic_order": "antiferromagnetic"}, "notes_on_the_results": {"notes": ["Where the gap without exact exchange is narrow or closed, as it is here, HSE06's electronic permittivity can be far off.", "The remaining notes are on the crystal's structure and ground state.", "Learned potentials relaxed some other structures of this formula and put them higher, and DFT didn't calculate them, so one may still be lower."]}, "run_times": {"this_property": ["HSE06 single point (28 atoms, 12 k-points, spin-polarised): 95 min on 16 vCPUs (Intel Xeon).", "HSE06 DFPT permittivity and Born charges with their ground state (28 atoms, 12 k-points, spin-polarised): 3.4 h on 32 vCPUs (Intel Xeon).", "Together these used 135 vCPU-hours."]}}